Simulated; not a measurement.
{"formula": "TiRhCuZn", "space_group": "F-43m", "property": "optical response and colour of a metal", "method": {"name": "r²SCAN", "program": "dft", "known_error": "In our tests on 21 metals, its reflectance near 633 nm missed the measured one by 4 percentage points in the median, but by 19 to 28 in copper, TiN and AuAl₂, and in an earlier test by 38 in VN."}, "notes": ["The spectrum is that of independent particles, without local fields or spin–orbit coupling. The free electrons' damping isn't calculated, but taken as 0.1 eV. The transitions between bands are smeared by 0.1 eV, and their lifetimes, which would smooth peaks and dips, are left out.", "A reflectance is a flat surface's at normal incidence, and the colour is that of its mirror reflection in daylight. They and ε are means over polarisations. The film is free-standing and has that mean ε, and the sunlight is AM1.5G. The sphere is far smaller than the wavelength, and a value for a range is a mean over photon energy. The dip is the lowest clear local minimum from 390 to 750 nm, and its place is only rough.", "r²SCAN puts the filled d bands of Cu too high, so any transitions from them begin too low, in a true metal by some tenths of an eV.", "The lowest plasmon is taken as the first energy at which ε₁ rises through zero with an ε₂ under 2, or under 5 if that zero is sharp. The strongest peak of energy loss can lie far higher. Over 8 eV ε₁ often grazes zero, so the plasmon can be many eV wide, and another zero could have counted. Its energy hasn't been tested against measurement."], "structure": {"cell": {"a": 6.022}, "sites": [["Ti", "4a", 0, 0, 0], ["Rh", "4c", 0.25, 0.25, 0.25], ["Cu", "4d", 0.75, 0.75, 0.75], ["Zn", "4b", 0.5, 0.5, 0.5]], "relaxed_in": "r²SCAN", "starting_structure": "a calculated one from the Open Quantum Materials Database"}, "values": {"unscreened_plasma_energy_of_free_electrons_eV": 4.38, "lowest_plasmon_eV": 14.27, "interband_onset_eV": null, "reflectance_percent": {"450 nm": 48, "550 nm": 51, "633 nm": 53, "650 nm": 52}, "permittivity_at_633_nm": {"ε1": 5.5, "ε2": 23}, "dip_in_reflectance": {"wavelength_nm": 480, "reflectance_percent": 47}, "interband_ε2": {"0.5 eV": 83, "0.75 eV": 37, "1 eV": 18, "1.25 eV": 12, "1.5 eV": 26, "2 eV": 23, "3 eV": 23, "5 eV": 7.7}, "colour_CIELAB": {"L*": 77, "a*": 2, "b*": 2, "C*": 3}, "sunlight_absorbed_by_an_opaque_piece_percent": 44, "daylight_through_a_10_nm_film_percent": 23, "absorption_of_a_small_sphere_in_water_um2_per_um3": {"400 to 700 nm": 11, "700 to 1350 nm": 6.3}, "mean_interband_ε2_from_800_to_2500_nm": 29}, "ground_state": {"method": "r²SCAN", "program": "dft", "energy_above_hull_meV_per_atom": 93, "magnetic_order": "none"}, "notes_on_the_results": {"notes": ["The mean ε₁ first rises through zero at 1.24 eV, but with an ε₂ of 13 that is too damped to count as a plasmon. The lowest zero that is sharp, or has little loss, is the plasmon at 14.27 eV.", "Up to 8 eV, the mean ε₂ of the transitions between bands has local peaks of 25 at 1.6 eV, 23 at 3.0 eV, 21 at 3.9 eV and 6.3 at 6.6 eV. It is already over 1 at 0.3 eV, the lowest energy that is looked at, so no onset is given. A clear window, in which it stays under 1 just above the plasmon, is looked for only where the plasmon lies under 5 eV.", "Between 0.5 and 5 eV, a small sphere of it in water absorbs with its most prominent peak at 1.24 eV, where its cross-section for each volume is 9.6 μm² per μm³ and ε is −0.38 + 13i. By 5 eV that cross-section has risen further, to 69. The sphere's plasmon needs ε₁ near −3.5 and a small ε₂."]}, "run_times": {"this_property": ["r²SCAN single point with independent-particle optics (4 atoms, 10×10×10 k-mesh, 59 bands, k·p interpolation between the k-points): 12 s on 4 vCPUs (AMD EPYC)."]}}